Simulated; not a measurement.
{"formula": "Zr3Ru4P4", "space_group": "Immm", "property": "Mössbauer parameters", "of": {"nucleus": "99Ru"}, "method": {"name": "r²SCAN", "program": "dft", "known_error": "In our tests its isomer shifts missed 11 measured ones by 0.06 mm/s on average, of a range of 1.9."}, "notes": ["The parameters are for atoms at rest. Velocities are for the γ ray of 89.4 keV. The coupling is eQVzz, for the excited level's tabulated quadrupole moment Q of +231 mb (Stone, IAEA, INDC(NDS)-0833, 2021).", "The isomer shift is against Ru metal, from the density at the nucleus by a straight line that is fitted to the measured shifts of 11 sites. Four of those are complex ions, which we calculated in salts of our own choice. We haven't compared this nucleus's calculated couplings with measured ones.", "Where the asymmetry is near 1, the signs and Vzz's axis say little."], "values": {"sites": {"Ru": {"isomer_shift_mm_per_s": -0.43, "quadrupole_coupling_mm_per_s": 0.11, "Vzz_1e21_V_per_m2": 1.44, "asymmetry": 1.0}}}, "structure": {"cell": {"a": 3.811, "b": 6.865, "c": 12.64}, "sites": [["Zr", "2a", 0, 0, 0], ["Zr", "4j", 0.5, 0, 0.3821], ["Ru", "8l", 0, 0.299, 0.3258], ["P", "4h", 0, 0.2083, 0.5], ["P", "4i", 0, 0, 0.2205]], "relaxed_in": "r²SCAN", "starting_structure": "a calculated one from the Alexandria database"}, "ground_state": {"method": "r²SCAN", "program": "dft", "energy_above_hull_meV_per_atom": 42, "magnetic_order": "none"}, "notes_on_the_results": {"notes": ["At Ru the asymmetry is so near 1 that the quadrupole coupling and Vzz have no sign.", "By Löwdin's projections, Ru's d orbitals hold 7.48 electrons, and dxy + dx²−y² − (dxz + dyz)/2 − dz² is +0.09, with z along the axis of Vzz. These counts move charge from anions to cations, so they compare only between sites with like neighbours, and to about 0.03 electron. A positive imbalance makes Vzz more positive, but uneven p orbitals, which aren't counted, often outweigh it."]}, "run_times": {"this_property": ["r²SCAN single point with electric field gradients (11 atoms, 1,280 k-points): 12 s on 16 vCPUs (AMD EPYC).", "r²SCAN single point with electric field gradients (11 atoms, 540 k-points): 21 s on 4 vCPUs (AMD EPYC).", "r²SCAN single point (11 atoms, 540 k-points): 28 s on 4 vCPUs (AMD EPYC).", "Together these used 6.5 vCPU-minutes."]}}